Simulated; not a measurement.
{"formula": "Ta2O5", "space_group": "C2/c", "property": "point defect", "of": {"defect": "Co on Ta's site"}, "method": {"name": "HSE06 supercell at one k-point, with the atoms relaxed from where r²SCAN left them after a search in PBEsol, and corrected for its size", "program": "VASP 6.6.1, with our DFT code for the band gap and the permittivities, and pydefect 0.10.1 for the correction", "known_error": "Twelve levels of V to Ni in five semiconductors, none an oxide or halide, lay 0.2 eV too near the valence band on average and up to 0.75; those tests had no relaxation in the hybrid. This method failed a later check on 3d metals on a host atom's site, though it would have passed without the cases in Ge. It missed 10 of 29 measured levels, and we allowed at most a fifth. With each missed one put at a band edge, it was off by 22% of the gap on average, and a guess of mid-gap by 22%. That leaves out 16 more, which it hadn't settled or hadn't been run for. Of the 14 in hosts other than Ge it missed 1, and was off by 9%, against that guess's 22%."}, "notes": ["Charges from +4 to −4 were calculated, in a supercell of 70 atoms whose images lie 9.7 Å apart. There, at one mean-value k-point, away from Γ, VASP relaxed 112 defect structures with PBEsol, and then, with r²SCAN, the best at each charge that the defect held. A relaxation stops, often at its first step in the second functional, once it is predicted to gain under 4 meV more in the first or 8 meV in the second, and that gain is counted. One that runs out of steps may have up to 50 meV left. The size correction (after Kumagai and Oba) uses a static permittivity of 20 to 47 by axis.", "The remaining notes are on the crystal's structure and ground state.", "In a wide-gap oxide of Ti, V, Nb, Ta, Mo or W, the gap in r²SCAN is typically 0 to 15% below the measured edge of absorption, by our tests."], "caution": "Some of these results are doubtful; see the notes after them.", "structure": {"cell": {"a": 12.82, "b": 4.867, "c": 5.534, "beta": 103.83}, "sites": [["Ta", "8f", 0.1403, 0.2463, 0.2653], ["O", "4e", 0, 0.1032, 0.25], ["O", "8f", 0.1103, 0.4452, 0.975], ["O", "8f", 0.2049, 0.0707, 0.6276]], "relaxed_in": "r²SCAN", "starting_structure": "a calculated one from the Open Quantum Materials Database"}, "values": {"stable_charges": null, "transition_levels": null}, "ground_state": {"method": "r²SCAN", "program": "our DFT code", "energy_above_hull_meV_per_atom": 0, "magnetic_order": "none"}, "notes_on_the_results": {"notes": ["The defect's levels aren't settled, since at a charge of +3 a run didn't finish or didn't settle. The study goes on without counting those runs of the defect, so none of the numbers below is settled.", "VASP then relaxed the perfect cell and nine of the defect's structures in HSE06, on the same lattice. The perfect cell's atoms moved by up to 0.04 Å, which gained 0.08 eV, and the defect's structures were given the same moves beforehand. The valence-band top is the perfect cell's highest level, moved by r²SCAN's step from its k-point to the true top. The gap of 4.70 eV is HSE06's by our DFT code on r²SCAN's structure, plus the 0.01 eV by which relaxing widened it at the cell's k-point. These values leave out spin–orbit coupling, which narrows the ground state's gap by 0.04 eV.", "Its levels in HSE06 aren't settled, since not every run finished soundly.", "Counting from the valence-band top, the study from r²SCAN's energies, in HSE06's gap of 4.69 eV on r²SCAN's structure, has (+4/+3) at 0.15 eV; (+3/0) at 1.02 eV; (0/−1) at 1.48 eV; (−1/−2) at 1.74 eV; (−2/−3) at 2.69 eV; (−3/−4) at 4.62 eV.", "These further numbers aren't settled. A state at a charge of −4 isn't counted, since some of the charge is in a band. If it is counted, then by HSE06's own states, at +3, +2, 0, −1, −2, −3 and −4, (+3/+2) lies 0.78 eV above the valence-band top, (+2/−1) lies 1.15 eV above the valence-band top, (−1/−2) lies 1.61 eV above the valence-band top, (−2/−3) lies 2.01 eV above the valence-band top and (−3/−4) lies 0.01 eV below the conduction-band bottom. The energy of so spread an electron depends on the cell. At its one k-point, the perfect crystal's lowest empty level lies 0.10 eV above the conduction-band bottom, and the electron gains up to 0.16 eV by exchange with itself.", "No functional gave this defect settled charges or levels, so there are none to compare. The defect wasn't calculated in DD-RSH-CAM.", "Across a series of dopants on Ta's site in this crystal, r²SCAN, HSE06 and DD-RSH-CAM mostly agree on the trend of the levels that all three give as values. Among 12 dopants, 37 pairs of those levels have the same charges and lie at least 5% of the gap apart in some functional, and all three put 31 of these pairs in the same order. That leaves out any level that one of them doesn't settle, on which they may agree less. On whether a dopant can turn positive, negative, both or neither anywhere in the gap, they agree for 11 of the 12 whose stable charges all three give."]}, "run_times": {"this_property": ["Our DFT code, r²SCAN single point (14 atoms, 60 k-points): 4 s on 4 vCPUs (AMD EPYC).", "Our DFT code, HSE06 single point with band energies (14 atoms, 36 k-points, bands at 7 k-points): 61 s on 16 vCPUs (AMD EPYC).", "Our DFT code, r²SCAN single point with band energies (14 atoms, 120 k-points, bands at 4 k-points): 8 s on 4 vCPUs (AMD EPYC).", "Our DFT code, r²SCAN DFPT Γ-point phonons, permittivity and Born charges with their ground state (14 atoms, 60 k-points, further k-points of its own for the field's response): 23 s on 16 vCPUs (AMD EPYC).", "pydefect, finite-size charge corrections, 106 runs: 1 to 4 s each on 4 vCPUs, summing to 3.7 min.", "Its runs, timed or not, include those on the perfect crystal, and the semilocal search for the defect's structures."]}}